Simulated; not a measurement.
{"formula": "PSe", "space_group": "P2_1/c", "property": "surface energy and band edges", "of": {"face": "(1 0 0)", "termination": "Se, with 2 P at 0.67 Å beneath it as cut"}, "method": {"name": "r²SCAN+rVV10 on a slab, with HSE06 for the band edges that are marked so", "program": "dft", "known_error": "In our tests on ten faces, ionisation energies were on average 0.4 eV off in HSE06 and 0.8 in r²SCAN, and up to 1.1 and 1.7 too low (MgO), and seven faces' affinities 0.3 and 0.4 eV off on average, and up to 0.9 and 1.2; the surface energy is untested."}, "notes": ["Layers, chains or molecules can stay where the learned potential left them, with forces under the limit, so the outer atoms' moves are unsure.", "The cut breaks no bond between nearest neighbours.", "The slab is bare and stoichiometric. A learned potential (PET-OMat) chose its cut and starting positions, from which r²SCAN+rVV10 relaxed it, with its middle held. A reconstruction may have been missed.", "The remaining notes are on the crystal's structure and ground state.", "The gap in r²SCAN+rVV10 is typically 20 to 30% too narrow, by our tests."], "caution": "The crystal's structure or ground state is in some doubt; see the notes after the results.", "structure": {"cell": {"a": 11.145, "b": 7.328, "c": 11.443, "beta": 115.52}, "sites": [["P", "4e", 0.17, 0.1941, 0.2413], ["P", "4e", 0.1747, 0.6295, 0.3061], ["P", "4e", 0.2648, 0.0062, 0.1565], ["P", "4e", 0.3271, 0.6922, 0.9467], ["Se", "4e", 0.1059, 0.7141, 0.6149], ["Se", "4e", 0.1945, 0.0521, 0.428], ["Se", "4e", 0.3274, 0.0801, 0.8069], ["Se", "4e", 0.4393, 0.6078, 0.8308]], "relaxed_in": "r²SCAN+rVV10", "starting_structure": "a calculated one from the Materials Project", "slab": {"atoms": 96, "thickness_A": 30.2, "surface_cell": {"a": 7.33, "b": 11.44, "gamma": 90.0}}}, "values": {"surface_energy_J_per_m2": 0.14, "ionisation_energy_eV": 5.92, "electron_affinity_eV": 3.62, "ionisation_energy_hse06_eV": 6.23, "electron_affinity_hse06_eV": 3.32, "gap_at_face_eV": 2.3, "tensile_surface_stress_averaged_over_directions_N_per_m": 0.0, "outer_atoms_move_out_from_slab_middle_A": {"Se": -0.01}}, "ground_state": {"method": "r²SCAN+rVV10", "program": "dft", "energy_above_hull_meV_per_atom": 0, "magnetic_order": "none"}, "notes_on_the_results": {"notes": ["Another cut of this face gives 0.13 J/m².", "The remaining notes are on the crystal's structure and ground state.", "Learned potentials relaxed some other structures of this formula and put them higher, and DFT didn't calculate them, so one may still be lower."]}, "run_times": {"this_property": ["The learned potential PET-OMat, first guess at the structure, which DFT may not use (32 atoms): 10 s on 4 vCPUs (AMD EPYC).", "The learned potential PET-OMat, screening and relaxations of candidate slabs, 4 runs: from 84 s (at most 128 atoms, 1 face) to 7.8 min (at most 128 atoms, 13 faces) on 16 vCPUs (Intel Xeon), summing to 16 min.", "r²SCAN+rVV10 relaxation in a fixed cell, 8 runs (6 k-points, cell with vacuum): from 27 s (32 atoms, 7 steps) to 2.6 min (64 atoms, 7 steps) on 16 vCPUs, summing to 10 min.", "r²SCAN+rVV10 single point, 15 runs: from 8 s (32 atoms, 18 k-points) to 44 s (96 atoms, 6 k-points, cell with vacuum) on 16 vCPUs, summing to 5.4 min.", "r²SCAN+rVV10 single point with band energies, 6 runs: from 10 s (32 atoms, 12 k-points, bands at 1 k-point) to 2.6 min (96 atoms, 6 k-points, bands at 14 k-points, cell with vacuum) on 16 vCPUs, summing to 7.2 min.", "HSE06 single point with band energies (32 atoms, 12 k-points, bands at 3 k-points): 45 s on 32 vCPUs (AMD EPYC).", "HSE06 single point, 4 runs (cell with vacuum): from 32 s (32 atoms, 4 k-points) to 2.1 min (64 atoms, 4 k-points) on 16 vCPUs (AMD EPYC), summing to 5.9 min.", "Together these used 12 vCPU-hours.", "These runs were for 4 cuts of its faces together."]}}